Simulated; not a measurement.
{"formula": "Li2Sn(OH)6", "space_group": "P2_1/c", "property": "surface energy and band edges", "of": {"face": "(0 1 1)", "termination": "half a plane of H, with Li at 0.43 Å beneath it as cut"}, "method": {"name": "r²SCAN on a slab, with HSE06 for the band edges that are marked so", "program": "dft", "known_error": "In our tests on ten faces, ionisation energies were on average 0.4 eV off in HSE06 and 0.8 in r²SCAN, and up to 1.1 and 1.7 too low (MgO), and seven faces' affinities 0.3 and 0.4 eV off on average, and up to 0.9 and 1.2; the surface energy is untested."}, "notes": ["The band edges are the crystal's own, and leave out the face's states in the gap.", "The cut leaves half of one plane on each side, and a face that ends in a whole plane can have very different values.", "The cut breaks 3.7 Li–O (1.92 Å) bonds per nm², besides 11.0 H···O (1.85 to 1.99 Å) hydrogen bonds, for the two new faces together.", "The slab is bare and stoichiometric. A learned potential (PET-OMat) chose its cut and starting positions, from which r²SCAN relaxed it, with its middle held. A reconstruction may have been missed.", "The values leave out spin–orbit coupling.", "The remaining notes are on the crystal's structure and ground state.", "The gap in r²SCAN is typically 20 to 30% too narrow, by our tests."], "structure": {"cell": {"a": 5.147, "b": 5.412, "c": 9.969, "beta": 113.88}, "sites": [["Li", "4e", 0.4434, 0.2438, 0.8447], ["Sn", "2a", 0, 0, 0], ["O", "4e", 0.0884, 0.2409, 0.8649], ["O", "4e", 0.2393, 0.7288, 0.9532], ["O", "4e", 0.387, 0.0911, 0.1645], ["H", "4e", 0.0565, 0.7425, 0.7349], ["H", "4e", 0.1575, 0.5627, 0.9314], ["H", "4e", 0.5003, 0.18, 0.1213]], "relaxed_in": "r²SCAN", "starting_structure": "a measured one from the Crystallography Open Database", "slab": {"atoms": 150, "thickness_A": 23.3, "surface_cell": {"a": 5.15, "b": 10.66, "gamma": 96.0}}}, "values": {"surface_energy_J_per_m2": 0.37, "ionisation_energy_eV": 6.51, "electron_affinity_eV": 1.8, "ionisation_energy_hse06_eV": 7.38, "electron_affinity_hse06_eV": 1.46, "gap_at_face_eV": 4.53, "filled_surface_states_above_valence_top_eV": 0.18, "tensile_surface_stress_averaged_over_directions_N_per_m": 0.1, "outer_atoms_move_out_from_slab_middle_A": {"H": {"least": -0.61, "greatest": 0.0}}}, "ground_state": {"method": "r²SCAN", "program": "dft", "energy_above_hull_meV_per_atom": 0, "magnetic_order": "none"}, "run_times": {"this_property": ["The learned potential PET-OMat, first guess at the structure, which DFT may not use (30 atoms): 14 s on 4 vCPUs (Intel Xeon).", "The learned potential PET-OMat, screening and relaxations of candidate slabs, 4 runs: from 3.3 min (at most 128 atoms, 1 face) to 11 min (at most 128 atoms, 13 faces) on 16 vCPUs (AMD EPYC), summing to 26 min.", "r²SCAN relaxation in a fixed cell, 2 runs (8 k-points, cell with vacuum, 5 steps): 28 s (90 atoms) and 43 s (60 atoms) on 16 vCPUs.", "r²SCAN relaxation in a fixed cell (60 atoms, 12 k-points, cell with vacuum, 5 steps): 2.6 min on 4 vCPUs (AMD EPYC 7R32).", "r²SCAN single point, 5 runs: from 10 s (30 atoms, 48 k-points) to 1.8 min (60 atoms, 16 k-points, cell with vacuum) on 4 vCPUs, summing to 3.7 min.", "r²SCAN single point (90 atoms, 8 k-points, cell with vacuum): 3 s on one H100 GPU.", "r²SCAN relaxation in a fixed cell, 3 runs (cell with vacuum): from 23 s (90 atoms, 12 k-points, 4 steps) to 39 s (150 atoms, 8 k-points, 4 steps) on 16 vCPUs (AMD EPYC), summing to 87 s.", "r²SCAN single point, 6 runs (cell with vacuum): from 10 s (60 atoms, 6 k-points) to 33 s (90 atoms, 16 k-points) on 16 vCPUs (AMD EPYC), summing to 2.1 min.", "r²SCAN single point with band energies, 3 runs (cell with vacuum): from 49 s (90 atoms, 16 k-points, bands at 28 k-points) to 67 s (150 atoms, 8 k-points, bands at 22 k-points) on 16 vCPUs (AMD EPYC), summing to 2.9 min.", "r²SCAN single point with band energies, 2 runs (30 atoms, bands at 1 k-point): 8 s (24 k-points) and 9 s (36 k-points) on 4 vCPUs (AMD EPYC).", "HSE06 single point with band energies (30 atoms, 24 k-points, bands at 1 k-point): 13 s on 16 vCPUs (AMD EPYC).", "HSE06 single point, 3 runs (cell with vacuum): from 45 s (60 atoms, 9 k-points) to 95 s (90 atoms, 6 k-points) on 16 vCPUs (AMD EPYC), summing to 3.2 min.", "Together these used 10 vCPU-hours and 3 s of an H100.", "These runs were for 3 cuts of its faces together."]}}